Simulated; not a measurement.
{"formula": "Ag2GeO3", "space_group": "Cmc2_1", "property": "surface energy and band edges", "of": {"face": "(1 0 0)", "termination": "AgO, with GeO at 1.47 Å beneath it as cut"}, "method": {"name": "r²SCAN on a slab, with HSE06 for the band edges that are marked so", "program": "dft", "known_error": "In our tests on ten faces, ionisation energies were on average 0.4 eV off in HSE06 and 0.8 in r²SCAN, and up to 1.1 and 1.7 too low (MgO), and seven faces' affinities 0.3 and 0.4 eV off on average, and up to 0.9 and 1.2; the surface energy is untested."}, "notes": ["The cut breaks 11.5 Ag–O (2.33 Å) bonds per nm², for the two new faces together.", "The slab is bare and stoichiometric. A learned potential (PET-OMat) chose its cut and starting positions, from which r²SCAN relaxed it, with its middle held. A reconstruction may have been missed.", "The remaining notes are on the crystal's structure and ground state.", "r²SCAN puts Cu's and Ag's filled d levels too high, so such a compound's gap is typically 0.8 to 1.5 eV too narrow, and can close."], "caution": "The crystal's structure or ground state is in some doubt; see the notes after the results.", "structure": {"cell": {"a": 9.841, "b": 6.78, "c": 5.134}, "sites": [["Ag", "8b", 0.1498, 0.093, 0], ["Ge", "4a", 0, 0.3605, 0.502], ["O", "4a", 0, 0.4026, 0.1563], ["O", "8b", 0.1485, 0.2372, 0.5809]], "relaxed_in": "r²SCAN", "starting_structure": "a calculated one from the Open Quantum Materials Database", "slab": {"atoms": 60, "thickness_A": 24.6, "surface_cell": {"a": 5.13, "b": 6.78, "gamma": 90.0}}}, "values": {"surface_energy_J_per_m2": 0.35, "ionisation_energy_eV": 5.77, "electron_affinity_eV": 5.48, "ionisation_energy_hse06_eV": 6.5, "electron_affinity_hse06_eV": 5.24, "gap_at_face_eV": 0.3, "tensile_surface_stress_averaged_over_directions_N_per_m": -1.3, "outer_atoms_move_out_from_slab_middle_A": {"O": 0.03, "Ag": -0.1}}, "ground_state": {"method": "r²SCAN", "program": "dft", "energy_above_hull_meV_per_atom": 41, "magnetic_order": "none"}, "notes_on_the_results": {"notes": ["The remaining notes are on the crystal's structure and ground state.", "Another structure of this formula, one from the Materials Project in space group P2_12_12_1, lies 26 meV per atom below the crystal."]}, "run_times": {"this_property": ["The learned potential PET-OMat, first guess at the structure, which DFT may not use (12 atoms): 14 s on 4 vCPUs (AMD EPYC).", "The learned potential PET-OMat, screening and relaxations of candidate slabs, 2 runs (at most 128 atoms): 1.7 min (1 face) and 12 min (12 faces) on 16 vCPUs.", "r²SCAN relaxation in a fixed cell, 4 runs (20 k-points, cell with vacuum): from 28 s (36 atoms, 6 steps) to 80 s (60 atoms, 8 steps) on 16 vCPUs (Intel Xeon), summing to 3.9 min.", "r²SCAN single point, 4 runs (30 k-points, cell with vacuum): from 10 s (24 atoms) to 46 s (36 atoms) on 16 vCPUs, summing to 2.0 min.", "r²SCAN single point, 4 runs: from 12 s (24 atoms, 12 k-points, cell with vacuum) to 18 s (36 atoms, 12 k-points, cell with vacuum) on 4 vCPUs (AMD EPYC), summing to 60 s.", "r²SCAN single point with band energies, 2 runs (30 k-points, cell with vacuum): 37 s (36 atoms, bands at 28 k-points) and 98 s (60 atoms, bands at 22 k-points) on 16 vCPUs.", "r²SCAN single point with band energies, 2 runs (12 atoms, bands at 1 k-point): 7 s (90 k-points) and 9 s (126 k-points) on 4 vCPUs (AMD EPYC).", "HSE06 single point with band energies (12 atoms, 90 k-points, bands at 1 k-point): 32 s on 16 vCPUs (Intel Xeon).", "HSE06 single point, 2 runs (12 k-points, cell with vacuum): 59 s (24 atoms) and 2.0 min (36 atoms) on 16 vCPUs (Intel Xeon).", "Together these used 6.9 vCPU-hours.", "These runs were for 2 cuts of its faces together."]}}